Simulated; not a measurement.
{"formula": "Sr2AgGa2", "space_group": "Amm2", "property": "plasma frequency and Fermi velocity", "method": {"name": "r²SCAN", "program": "The DFT code and BoltzTraP2 26.3.1", "known_error": "In our tests on 28 metals, its plasma frequencies missed the measured ones by 13% in the median and were mostly too high, most of all in the magnets Fe and FeSn, at 1.7 and 2.6 times the measured."}, "notes": ["BoltzTraP2 interpolated the bands from 665 irreducible k-points. The sums over the Fermi surface are at 300 K, without spin–orbit coupling. The plasma frequency is Drude's, unscreened. All electrons are taken to have one mean free path λ, which isn't calculated. Correlations that make electrons heavier are left out."], "structure": {"cell": {"a": 4.011, "b": 4.665, "c": 14.269}, "sites": [["Sr", "2a", 0, 0, 0], ["Sr", "2a", 0, 0, 0.2441], ["Ag", "2b", 0.5, 0, 0.4249], ["Ga", "2b", 0.5, 0, 0.6257], ["Ga", "2b", 0.5, 0, 0.8177]], "relaxed_in": "r²SCAN", "starting_structure": "a calculated one from the Alexandria database"}, "values": {"plasma_frequency_eV": 4.37, "rms_fermi_velocity_1e5_m_per_s": 6.54, "resistivity_times_mean_free_path_1e-16_ohm_m2": 17.7, "lowest_plasma_frequency_eV": 2.83, "highest_plasma_frequency_eV": 5.29, "resistivity_times_mean_free_path_along_best_axis_1e-16_ohm_m2": 12.9, "resistivity_times_mean_free_path_along_worst_axis_1e-16_ohm_m2": 36.9}, "ground_state": {"method": "r²SCAN", "program": "dft", "energy_above_hull_meV_per_atom": 123, "magnetic_order": "none"}, "notes_on_the_results": {"notes": ["The plasma frequency is 5.29 eV along a, 4.61 along b and 2.83 along c, with a root mean square of 4.37. On their own k-mesh, these sums have 0.46 states per eV and atom at the Fermi level.", "The resistivity times λ is 12.9 × 10⁻¹⁶ Ω m² along a, 15.5 along b and 36.9 along c, with a harmonic mean of 17.7."]}, "run_times": {"this_property": ["r²SCAN single point with band energies, 2 runs (5 atoms, 336 k-points): 25 s (bands at 110 k-points) and 34 s (bands at 261 k-points) on 4 vCPUs (Intel Xeon).", "r²SCAN single point with band energies, 3 runs (5 atoms, 336 k-points): from 9 s (bands at 665 k-points) to 17 s (bands at 320 k-points) on 16 vCPUs, summing to 37 s.", "BoltzTraP2, band interpolation and Boltzmann transport, 3 runs (5 atoms, 5 bands): from 7 s (110 irreducible k-points) to 14 s (665 irreducible k-points) on 4 vCPUs (AMD EPYC), summing to 31 s.", "Together these used 16 vCPU-minutes."]}}